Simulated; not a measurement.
{"formula": "Ge", "crystal": "Ge", "space_group": "Fd-3m", "property": "how much a point defect lowers the lattice thermal conductivity", "of": {"defect": "Cl on Ge's site", "site": "8a (0.125, 0.125, 0.125)", "charge": 1, "unpaired_electrons": 0, "masses_amu": {"Cl": 35.4, "Ge": 72.6}, "1e20_per_cm3_as_percent_of_the_atoms": 0.23}, "method": {"programs": "VASP 6.6.1, with our own scripts for the relaxations and force constants", "steps": ["The defect's spin and starting structure were taken from a separate search of ours in VASP, among several structures. By that search's energies in r²SCAN, set against HSE06's band edges, this is its stable charge for Fermi levels from 0 to 0.25 eV above the valence-band top, in a gap of 0.76 eV.", "The aim was to relax it in r²SCAN in supercells of 64 and 216 sites, and in HSE06 and PBEsol in 64, in a uniform background charge, and to take its force constants from moving the nearby atoms by ±0.02 Å, for its scattering of phonons. The runs have a cutoff of 420 eV and one k-point, away from Γ, but for r²SCAN's relaxation in the small supercell, which has 4 symmetric ones."], "sites_in_the_supercells": {"small": 64, "large": 216}}, "no_result": "Its force constants in r²SCAN, in the small supercell, leave one distortion unstable, but relaxing along that gained under 1 meV. So either its well is too flat for these force constants to resolve, or the single k-point has softened it, and no harmonic scattering rates can be given.", "structure": {"host": {"cell_in_Å": {"r²SCAN": {"a": 5.68}, "HSE06": {"a": 5.675}, "PBEsol": {"a": 5.701}}, "sites_in_r²SCAN": [["Ge", "8a", 0.125, 0.125, 0.125]], "origin_choice": 2, "starting_structure": "a measured one from the Crystallography Open Database"}}, "notes": ["VASP prints its BRMIX warning once in a charged cell's first, rough run, since that starts from neutral atoms' density. That one is harmless."], "run_times": ["r²SCAN relaxation in VASP, 2 runs (64 atoms): 761 to 833 s each on 32 vCPUs (AMD EPYC).", "r²SCAN relaxation in VASP, 2 runs (64 atoms): 71 to 86 s each on 16 vCPUs (AMD EPYC).", "r²SCAN force constants in VASP, 2 runs (64 atoms): 1,271 to 2,497 s each on 16 vCPUs (AMD EPYC).", "the change in the force constants, and the supercell's stability, 2 runs: 2 to 3 s each on 4 vCPUs (AMD EPYC, Intel Xeon)."]}